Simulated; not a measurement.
{"formula": "GaAlP2", "space_group": "R3m", "property": "Seebeck coefficient against doping and temperature", "of": {"carriers": "holes"}, "method": {"name": "Boltzmann equation at a constant relaxation time, on r²SCAN's bands with spin–orbit coupling", "program": "The DFT code and BoltzTraP2 26.3.1"}, "notes": ["BoltzTraP2 interpolated the bands from 504 k-points that symmetry leaves distinct, and misses further points near the edges by about 1 meV.", "Each mass is that of one parabolic band with as many holes and the same conductivity or Seebeck coefficient.", "The values without an axis are for grains of all orientations side by side.", "While one sign of carrier conducts, the coefficient depends on how the relaxation time changes with energy, and not on its length. The second set of values has scattering in proportion to the density of states, which in doped crystals missed measurements by more, nearly always falling short, and sometimes had the wrong sign.", "The highest power factor is sought among the dopings of 10¹⁷ to 10²¹ per cm³ that give the coefficient the carriers' own sign, and leave the Fermi level within 0.5 eV of the gap.", "Doping only moves the Fermi level in the static crystal's bands, which is crude at 10²¹ per cm³. Phonon drag and polarons are left out, and whether the crystal can be so doped or so heated isn't calculated.", "The remaining notes are on the crystal's structure and ground state.", "The gap in r²SCAN is typically 20 to 30% too narrow, by our tests."], "caution": "Some of these results are doubtful; see the notes after them.", "values": {"net_doping_per_cm3": [1e+18, 1e+19, 1e+20, 1e+21], "seebeck_coefficient_microvolt_per_K": {"300 K": [545, 350, 176, 53], "600 K": [652, 454, 262, 98], "900 K": [706, 508, 313, 134]}, "seebeck_coefficient_with_scattering_by_density_of_states_microvolt_per_K": {"300 K": [443, 255, 115, 35], "600 K": [576, 380, 200, 66], "900 K": [643, 446, 255, 94]}, "seebeck_coefficient_by_axis_microvolt_per_K": {"a": {"300 K": [538, 343, 171, 53], "600 K": [647, 450, 258, 97], "900 K": [704, 506, 310, 133]}, "c": {"300 K": [566, 370, 188, 54], "600 K": [663, 465, 270, 100], "900 K": [714, 516, 319, 136]}}, "conductivity_over_relaxation_time_1e18_per_ohm_m_s": {"300 K": [0.049, 0.49, 4.9, 50], "600 K": [0.05, 0.5, 5.0, 49], "900 K": [0.049, 0.49, 4.9, 48]}, "conductivity_over_relaxation_time_by_axis_1e18_per_ohm_m_s": {"a": {"300 K": [0.055, 0.55, 5.3, 52], "600 K": [0.053, 0.53, 5.3, 51], "900 K": [0.052, 0.52, 5.2, 50]}, "c": {"300 K": [0.037, 0.37, 4.1, 46], "600 K": [0.042, 0.43, 4.4, 46], "900 K": [0.044, 0.44, 4.4, 45]}}, "undoped_seebeck_coefficient_microvolt_per_K": {"900 K": -186}, "undoped_seebeck_coefficient_with_scattering_by_density_of_states_microvolt_per_K": {"900 K": -447}, "undoped_seebeck_coefficient_by_axis_microvolt_per_K": {"a": {"900 K": -94}, "c": {"900 K": -351}}, "undoped_conductivity_over_relaxation_time_1e18_per_ohm_m_s": {"900 K": 0.00015}, "undoped_conductivity_over_relaxation_time_by_axis_1e18_per_ohm_m_s": {"a": {"900 K": 0.00014}, "c": {"900 K": 0.00016}}, "undoped_carriers_of_each_sign_per_cm3": {"900 K": 1300000000000000.0}, "fermi_level_below_the_valence_band_top_eV": {"300 K": [-0.08, -0.02, 0.06, 0.23], "600 K": [-0.24, -0.12, 0.01, 0.22], "900 K": [-0.42, -0.24, -0.05, 0.2]}, "conductivity_mass_in_electron_masses": {"300 K": [0.57, 0.57, 0.57, 0.56], "600 K": [0.57, 0.57, 0.57, 0.57], "900 K": [0.57, 0.57, 0.57, 0.58]}, "seebeck_mass_in_electron_masses": {"300 K": [1.5, 1.5, 1.7, 1.8], "600 K": [1.7, 1.7, 1.7, 1.8], "900 K": [1.7, 1.7, 1.7, 1.7]}, "highest_power_factor_over_relaxation_time_1e10_W_per_m_K2_s": {"300 K": 17, "600 K": 50, "900 K": 87}, "doping_at_that_power_factor_per_cm3": {"300 K": 3e+20, "600 K": 6e+20, "900 K": 9e+20}, "seebeck_coefficient_at_that_power_factor_microvolt_per_K": {"300 K": 114, "600 K": 131, "900 K": 142}, "gap_of_these_bands_eV": 1.85}, "structure": {"cell": {"a": 3.866, "c": 18.936}, "sites": [["Ga", "3a", 0, 0, 0], ["Al", "3a", 0, 0, 0.4997], ["P", "3a", 0, 0, 0.125], ["P", "3a", 0, 0, 0.6249]], "relaxed_in": "r²SCAN", "starting_structure": "a guess, made by putting other elements into another crystal's structure, and relaxing or resizing it with learned potentials"}, "ground_state": {"method": "r²SCAN", "program": "dft", "energy_above_hull_meV_per_atom": 3, "magnetic_order": "none"}, "notes_on_the_results": {"notes": ["The bands have a gap of 1.85 eV, against a gap of 1.88 eV without spin–orbit coupling.", "Within 0.3 eV of their top, the valence bands have maxima at Γ (one valley), at Γ (one valley, 0.01 eV lower) and at Γ (one valley, 0.08 eV lower).", "The undoped values hang on the gap, and the coefficient above all on the assumption that electrons and holes have the same relaxation time. At 900 K they hold only for a perfect crystal, since a real one's defects can outnumber so few carriers. At 900 K the coefficient can be tens of μV/K off, since the sums count no state over 18 kT from the Fermi level. At 300 and 600 K the gap is too wide for the sums to give them."], "on_the_method": {"known_error": "In our only tests with gaps over 1 eV in r²SCAN, on three oxides and TiCoSb, whose gaps reach 2.2 eV, it fell short of all 14 measured coefficients, typically by a third."}}, "run_times": {"this_property": ["r²SCAN+SOC single point with band energies, 2 runs (4 atoms, 108 k-points): 7 s (bands at 18 k-points) and 9 s (bands at 58 k-points) on 4 vCPUs (AMD EPYC).", "r²SCAN+SOC single point with band energies, 2 runs (4 atoms, 108 k-points): 9 s (bands at 217 k-points) and 12 s (bands at 251 k-points) on 16 vCPUs (AMD EPYC).", "BoltzTraP2, band interpolation and Boltzmann transport (4 atoms, 16 bands, 504 irreducible k-points): 32 s on 4 vCPUs (AMD EPYC).", "BoltzTraP2, band interpolation and search for valleys (4 atoms, 16 bands, 504 irreducible k-points): 27 s on 4 vCPUs (AMD EPYC).", "Together these used 11 vCPU-minutes."]}}